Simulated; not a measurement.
{"formula": "FeV2O6", "space_group": "C2/c", "property": "refractive index and optical absorption", "method": {"name": "r²SCAN+U by independent particles, moved to HSE06's gap, without excitons, local fields, phonons or spin–orbit coupling", "program": "dft", "known_error": "We have no test on magnets, and in our tests on 54 other crystals with direct gaps over 1.2 eV, it missed the refractive index measured below the gap by 3% on average."}, "notes": ["In a magnet one shift for all transitions is crude, and those within an ion's own shell, which colour many such crystals, are missing.", "The onsets share the error of HSE06's gap. In our tests on 44 magnetic insulators of 3d metals, HSE06 missed the measured gap, mostly an edge of absorption, by 0.7 eV on average, and was usually too wide.", "The remaining notes are on the crystal's structure and ground state.", "In our tests on oxides, the gap in r²SCAN with a U missed measured ones by 0.5 eV on average, and was about as often too wide as too narrow.", "r²SCAN+U can choose the wrong magnetic order, or give one to a crystal that really has none."], "structure": {"cell": {"a": 9.964, "b": 9.056, "c": 5.803, "beta": 110.42}, "sites": [["Fe", "4e", 0, 0.086, 0.25], ["V", "8f", 0.2021, 0.4101, 0.2413], ["O", "8f", 0.1177, 0.0797, 0.647], ["O", "8f", 0.1388, 0.4917, 0.946], ["O", "8f", 0.1458, 0.238, 0.2225]], "relaxed_in": "r²SCAN+U (U = 2.5 eV on Fe and 1 eV on V)", "starting_structure": "a calculated one from the Materials Project"}, "values": {"refractive_index_at_long_wavelengths": 2.24, "electronic_permittivity": 5.02, "refractive_index_at_589_nm": 2.31, "refractive_index_at_589_nm_by_polarisation": {"at 20° from c": 2.23, "along b": 2.4, "at 40° from a": 2.32}, "birefringence_at_long_wavelengths": 0.168, "birefringence_at_589_nm": 0.169, "abbe_number": null, "onset_of_direct_absorption_at_1_per_μm_eV": 1.89, "onset_above_band_gap_eV": 0.06, "onset_of_direct_absorption_at_10_per_μm_eV": 1.96, "direct_absorption_at_589_nm_per_μm": 10, "efficiency_of_an_ideal_solar_cell_0.5_μm_thick_by_direct_absorption_percent": 22.8}, "ground_state": {"method": "r²SCAN+U", "program": "dft", "energy_above_hull_meV_per_atom": 15, "magnetic_order": "antiferromagnetic"}, "notes_on_the_results": {"notes": ["Every transition is moved up by 0.53 eV, which makes the least direct gap 1.89 eV, as in HSE06. The band gap in HSE06 is 1.83 eV, and without phonons nothing is absorbed between the two.", "The transition across r²SCAN+U's least direct gap is forbidden or nearly so: its Kane energy 2|p|²/m is under 0.01 eV. The first transition at that point whose mean Kane energy is 1 eV or more lies 2.96 eV higher. But absorption is strong just above that gap, so the transition across the least direct gap doesn't describe the edge.", "The polarisations' onsets lie close together: their spread, from where one reaches 1 per μm to where all do, is 0.02 eV.", "Up to 9 eV, the mean ε₂, smoothed, has 5 peaks, of which the lowest in energy and the most prominent are 2.1 at 2.1 eV, 2.4 at 3.6 eV, 6.0 at 5.1 eV and 4.9 at 8.1 eV.", "Light of 589 nm lies above the direct gap, so the index there is the real part of a complex one, which we haven't tested and which can change fast with the wavelength. The mean index doesn't rise from 656 nm to 486, where it is 2.75 and 2.35, so it has no Abbe number.", "Sunlight (AM1.5G) offers 18.9 mA/cm² above the band gap of 1.83 eV, of which a film 500 nm thick on a mirror, with no reflection at its front, absorbs 16.2 by direct transitions. With only the radiative loss of a perfect absorber with that gap, a film's efficiency would be 22.8%."]}, "run_times": {"this_property": ["HSE06 single point with band energies (36 atoms, 20 k-points, bands at 10 k-points, spin-polarised): 96 s on 32 vCPUs (Intel Xeon).", "r²SCAN+U single point with independent-particle optics, 2 runs (36 atoms, 84 k-points, spin-polarised): 2.0 min (1 k-point for the optics, 106 empty bands) and 91 min (166 empty bands) on 16 vCPUs (AMD EPYC).", "Together these used 26 vCPU-hours."]}}